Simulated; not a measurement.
{"material": "amorphous SiO₂/largely crystalline HfO₂ with an oxide layer of 50% Po and 50% Th", "family": "dipole layers between amorphous silica and largely crystalline hafnia", "design": {"dopant": "Th", "codopant": "Po", "share": 50}, "added_cations_1e14_per_cm2": {"Po": 3.63, "Th": 3.63}, "method": "Learned potentials made this structure. NEP89 quenched the two films, and PET-MAD relaxed them, and then, with every mass set to 25 u, melted the middle of the stack at 5000 K, held it at 3200 K for 4.5 ps, cooled it to 1400 K in 9 ps and then to 100 K, and relaxed it. r²SCAN at 500 eV (PAW, Γ point, dipole correction) then relaxed it for up to 12 steps, towards 0.12 eV/Å. Atoms tagged 0 stayed where the potentials put them, and those tagged 2 moved as one body. The undoped stacks' and crystalline oxides' values were calculated beforehand in the DFT code, with the same PAW files. A threshold shift is the vacuum step of a blank, which is the same stack with a layer of HfO₂, less this stack's.", "check_against_measurements": "This method missed its check: for six elements, differences between mean shifts were 0.32 V off, where 0.25 was allowed and predicting no change gives 0.44. That supports a large change's direction, and not its size. The other quantities are unchecked. No measured shift was compared for Po. No measured shift was compared for Th.", "limits": "There is no silicon channel, gate metal or fixed charge, and the layer was put at the interface by hand. The potentials have no explicit long-range electrostatics. PET-MAD's energies favour large dipoles more than r²SCAN's do, so it probably exaggerates differences between layers. The slab's free faces can set its gap. The melt's height is fixed by an assumed volume for each oxide, which the added thickness mostly repeats.", "note": "This is one small glass. Its step scatters from glass to glass by 0.6 to 1.2 V, depending on the layer, so only the mean of many is a prediction. A state's shares are as the DFT code divides it among the atoms, and another division would give other shares.", "zero_of_the_shifts": "The blank only adds HfO₂ to HfO₂, which should shift nothing, yet its vacuum step lies 0.26 ± 0.05 V from that of the stack with no layer, for an unknown cause. So the zero of these shifts is unsure by about that much, and those from the blank were mostly more negative than the measured ones.", "threshold_shift_of_all_cells_V": {"mean": -0.834, "standard_error": 0.07, "cells": 127, "mean_from_the_stack_with_no_layer": -0.569}, "r2SCAN": {"vacuum_step_hafnia_less_silica_eV": -0.833, "slab_gap_eV": 3.259, "highest_filled_state_shares": {"Si": 0.0, "O": 0.96, "Hf": 0.04, "Po": 0.0, "Th": 0.0}, "lowest_empty_state_shares": {"Si": 0.01, "O": 0.51, "Hf": 0.05, "Po": 0.39, "Th": 0.03}, "threshold_shift_V": -1.309, "largest_force_left_eV_per_angstrom": 0.459, "dopants": {"Po": {"effective_coordination_number": 4.21, "oxygen_bond_angstrom": 2.122, "share_of_its_oxygens_on_Si": 0.47, "share_of_its_oxygens_on_Hf": 0.29}, "Th": {"effective_coordination_number": 6.36, "oxygen_bond_angstrom": 2.375, "share_of_its_oxygens_on_Si": 0.26, "share_of_its_oxygens_on_Hf": 0.65}}, "Si_O_Si_bridges": 41, "oxygens_on_one_Si": 14, "O_O_bonds": 0}, "structure_from_the_learned_potentials": {"cell_angstrom": [10.5, 10.5, 30.0], "elements": "Si Si O O O Si O Si Si O O Si O O Si O O O O O O Si O O Si Si Si Si O O O Si O O O O Si O Si O O O O O Si O O O Si O O Si O Si O O Si O O O Si O Si O O O O O Si O Si O Hf O Hf O O O O O O O O O Hf Hf Hf Hf O O O O O O O Hf Hf Hf O O O O O Hf Hf O O O O Hf O Hf O O O Hf O Hf Hf O Hf O O Hf O O O O Hf Hf Hf O Hf O O O O O Hf O Hf O O O O O O O O O Po O O Th O Po Th O Po O Po O O Th O O Th O", "tags": "110100111011100001001011010000100110001000000011011111000101111100111011111111111121212121222112112221222221222212122122121212212121112121111222111111111111111111111111", "positions_angstrom": [[1.728, 5.041, 11.618], [5.754, 7.549, 9.674], [6.332, 1.3, 5.367], [2.21, 5.381, 10.115], [5.314, 8.679, 8.574], [4.929, 1.329, 6.221], [3.858, 0.974, 12.421], [7.554, 3.709, 10.662], [4.338, 9.901, 17.568], [9.841, 3.925, 7.094], [5.252, 1.424, 14.576], [8.4, 4.831, 13.343], [1.226, 3.5, 11.639], [1.359, 10.039, 5.613], [8.41, 9.022, 7.561], [3.289, 8.158, 5.794], [5.456, 6.79, 6.59], [2.196, 6.813, 17.001], [3.045, 9.826, 7.806], [9.927, 9.384, 7.132], [4.486, 6.647, 10.197], [8.284, 3.799, 7.556], [1.913, 1.182, 10.574], [4.353, 0.97, 18.025], [10.483, 0.13, 6.259], [1.615, 9.035, 13.551], [7.74, 1.018, 6.141], [6.879, 6.454, 7.285], [4.402, 2.863, 6.301], [0.426, 1.409, 7.129], [4.392, 8.935, 18.996], [3.821, 6.833, 6.573], [3.861, 0.31, 5.53], [6.177, 4.518, 10.839], [2.911, 5.331, 12.674], [8.003, 7.577, 6.956], [0.567, 2.962, 7.52], [3.082, 6.84, 8.051], [0.752, 2.308, 10.627], [7.867, 2.301, 7.128], [8.279, 9.181, 9.153], [9.19, 0.723, 5.388], [6.716, 6.516, 8.904], [3.444, 5.372, 5.946], [4.472, 10.071, 8.58], [1.948, 3.514, 6.946], [4.823, 3.314, 12.794], [4.062, 10.294, 10.139], [2.856, 9.693, 6.176], [0.49, 6.006, 11.945], [9.962, 1.614, 11.324], [3.451, 5.806, 9.221], [6.583, 8.188, 10.906], [8.466, 1.247, 11.902], [8.104, 3.951, 9.147], [0.556, 2.949, 9.138], [3.469, 4.04, 6.896], [5.924, 5.689, 20.9], [7.447, 10.14, 6.923], [9.334, 4.185, 14.513], [4.161, 2.05, 13.577], [1.176, 10.244, 14.565], [9.952, 7.142, 12.389], [8.588, 4.263, 11.832], [3.98, 4.497, 8.401], [5.157, 0.792, 7.754], [0.201, 8.249, 13.278], [8.168, 10.174, 11.608], [3.0, 0.229, 11.304], [7.414, 4.981, 6.86], [8.08, 8.86, 10.714], [9.226, 7.804, 11.117], [7.717, 4.736, 20.663], [9.338, 0.576, 20.528], [5.884, 2.115, 19.012], [1.076, 3.49, 18.836], [2.429, 0.596, 20.572], [7.458, 8.721, 18.901], [9.5, 5.712, 20.87], [4.742, 6.032, 14.746], [6.434, 2.686, 16.888], [0.693, 8.729, 18.976], [2.413, 9.602, 24.625], [5.93, 8.593, 21.052], [2.411, 2.917, 23.099], [7.435, 8.155, 16.938], [5.91, 8.166, 23.105], [5.86, 7.219, 19.549], [4.161, 6.763, 22.619], [8.361, 9.576, 15.937], [9.412, 9.598, 24.629], [7.661, 9.285, 22.812], [2.41, 1.541, 24.572], [1.003, 6.261, 19.485], [5.791, 3.164, 20.979], [4.163, 0.252, 24.196], [9.609, 7.229, 19.496], [7.596, 10.092, 20.385], [2.411, 6.792, 24.574], [0.661, 9.285, 22.809], [0.664, 6.764, 22.618], [9.38, 8.589, 20.936], [0.661, 4.035, 22.806], [5.911, 2.918, 23.099], [7.662, 0.251, 24.197], [2.409, 4.35, 24.626], [7.66, 6.765, 22.618], [1.852, 1.506, 16.506], [4.16, 1.514, 22.615], [7.662, 5.501, 24.198], [0.664, 1.513, 22.613], [9.412, 2.917, 23.099], [9.503, 3.277, 20.856], [5.913, 4.346, 24.628], [2.793, 2.608, 14.233], [4.161, 5.501, 24.2], [7.663, 1.513, 22.614], [2.488, 7.607, 18.844], [0.662, 5.501, 24.197], [9.412, 6.788, 24.572], [0.648, 10.17, 20.462], [4.162, 4.036, 22.811], [0.502, 0.663, 18.647], [9.412, 8.167, 23.103], [2.445, 3.867, 21.125], [4.164, 9.288, 22.808], [9.411, 1.537, 24.568], [9.467, 7.56, 17.428], [2.412, 8.168, 23.102], [4.032, 10.044, 20.805], [0.662, 0.252, 24.195], [5.809, 6.847, 17.512], [4.262, 4.54, 20.613], [2.8, 9.402, 17.247], [5.911, 9.595, 24.633], [7.722, 6.31, 19.323], [9.412, 4.348, 24.626], [3.906, 6.29, 19.528], [2.596, 3.101, 17.558], [5.688, 9.566, 16.691], [0.654, 4.537, 20.55], [5.912, 1.536, 24.566], [7.662, 4.036, 22.809], [5.909, 6.787, 24.574], [9.119, 4.468, 17.481], [5.763, 0.574, 20.417], [7.403, 3.54, 19.117], [7.536, 0.881, 18.663], [8.267, 1.458, 13.487], [3.72, 4.434, 16.529], [9.791, 5.684, 16.113], [1.146, 3.962, 16.09], [9.658, 1.431, 16.341], [0.534, 9.925, 16.798], [2.231, 9.52, 12.104], [0.822, 2.308, 14.874], [9.384, 2.284, 18.592], [6.854, 4.681, 13.871], [5.174, 5.244, 12.554], [8.812, 6.421, 13.297], [2.716, 6.034, 15.153], [7.79, 6.356, 15.896], [4.209, 3.449, 18.905], [6.015, 4.863, 16.391], [7.438, 2.12, 10.975], [2.518, 8.517, 20.907], [7.23, 0.991, 15.478], [2.611, 8.01, 14.32]]}, "structure_after_r2SCAN": {"cell_angstrom": [10.5, 10.5, 30.0], "elements": "Si Si O O O Si O Si Si O O Si O O Si O O O O O O Si O O Si Si Si Si O O O Si O O O O Si O Si O O O O O Si O O O Si O O Si O Si O O Si O O O Si O Si O O O O O Si O Si O Hf O Hf O O O O O O O O O Hf Hf Hf Hf O O O O O O O Hf Hf Hf O O O O O Hf Hf O O O O Hf O Hf O O O Hf O Hf Hf O Hf O O Hf O O O O Hf Hf Hf O Hf O O O O O Hf O Hf O O O O O O O O O Po O O Th O Po Th O Po O Po O O Th O O Th O", "tags": "110100111011100001001011010000100110001000000011011111000101111100111011111111111121212121222112112221222221222212122122121212212121112121111222111111111111111111111111", "positions_angstrom": [[1.797, 5.048, 11.567], [5.75, 7.553, 9.665], [6.332, 1.3, 5.367], [2.19, 5.351, 10.037], [5.314, 8.679, 8.574], [4.929, 1.329, 6.221], [4.22, 1.514, 12.079], [7.602, 3.742, 10.691], [4.549, 10.179, 17.353], [9.841, 3.925, 7.094], [5.267, 1.214, 14.496], [8.588, 5.072, 13.348], [1.148, 3.564, 11.638], [1.359, 10.039, 5.613], [8.41, 9.022, 7.561], [3.289, 8.158, 5.794], [5.456, 6.79, 6.59], [2.461, 6.891, 16.866], [3.045, 9.826, 7.806], [9.927, 9.384, 7.132], [4.495, 6.63, 10.189], [8.284, 3.799, 7.556], [2.075, 1.325, 10.531], [4.437, 1.286, 17.764], [10.483, 0.13, 6.259], [1.701, 9.226, 13.402], [7.74, 1.018, 6.141], [6.879, 6.454, 7.285], [4.402, 2.863, 6.301], [0.426, 1.409, 7.129], [4.69, 9.258, 18.786], [3.821, 6.833, 6.573], [3.861, 0.31, 5.53], [6.123, 4.361, 10.908], [3.072, 5.22, 12.536], [8.003, 7.577, 6.956], [0.567, 2.962, 7.52], [3.082, 6.84, 8.051], [0.816, 2.33, 10.614], [7.867, 2.301, 7.128], [8.279, 9.181, 9.153], [9.19, 0.723, 5.388], [6.716, 6.516, 8.904], [3.444, 5.372, 5.946], [4.472, 10.071, 8.58], [1.948, 3.514, 6.946], [5.166, 3.603, 13.562], [4.188, 10.356, 10.125], [2.856, 9.693, 6.176], [0.693, 6.152, 11.931], [10.093, 1.512, 11.288], [3.457, 5.803, 9.207], [6.579, 8.165, 10.912], [8.589, 1.208, 11.872], [8.104, 3.951, 9.147], [0.556, 2.949, 9.138], [3.469, 4.04, 6.896], [6.331, 5.963, 20.646], [7.447, 10.14, 6.923], [9.448, 4.298, 14.488], [4.329, 2.152, 13.589], [1.179, 10.411, 14.393], [10.122, 7.296, 12.255], [8.596, 4.46, 11.824], [3.98, 4.497, 8.401], [5.157, 0.792, 7.754], [0.344, 8.61, 12.756], [8.2, 10.147, 11.588], [3.256, 0.508, 11.278], [7.414, 4.981, 6.86], [8.082, 8.83, 10.702], [9.185, 7.708, 11.029], [8.105, 4.997, 20.339], [9.666, 0.798, 20.315], [6.254, 2.441, 18.759], [1.572, 3.428, 18.68], [2.729, 0.861, 20.293], [7.714, 9.044, 18.621], [9.892, 5.916, 20.667], [4.803, 6.332, 14.621], [6.572, 2.898, 16.607], [1.081, 8.86, 18.781], [2.792, 9.9, 24.35], [6.302, 8.912, 20.793], [2.79, 3.216, 22.824], [7.83, 8.192, 16.8], [6.29, 8.465, 22.83], [6.226, 7.511, 19.332], [4.541, 7.062, 22.344], [8.533, 9.601, 15.653], [9.792, 9.896, 24.355], [8.04, 9.584, 22.537], [2.79, 1.84, 24.297], [1.515, 6.459, 19.374], [6.218, 3.461, 20.684], [4.543, 0.551, 23.922], [10.088, 7.362, 19.279], [7.907, 10.356, 20.129], [2.791, 7.09, 24.3], [1.041, 9.583, 22.534], [1.044, 7.063, 22.343], [9.764, 8.787, 20.655], [1.04, 4.334, 22.532], [6.291, 3.217, 22.824], [8.042, 0.549, 23.923], [2.788, 4.648, 24.351], [8.039, 7.064, 22.344], [1.999, 1.569, 16.295], [4.54, 1.812, 22.34], [8.041, 5.8, 23.923], [1.043, 1.812, 22.339], [9.791, 3.216, 22.824], [9.828, 3.496, 20.564], [6.292, 4.645, 24.353], [2.831, 2.548, 14.025], [4.54, 5.8, 23.925], [8.042, 1.812, 22.34], [2.889, 7.847, 18.633], [1.042, 5.799, 23.922], [9.791, 7.087, 24.297], [0.976, 10.344, 20.248], [4.541, 4.334, 22.536], [0.747, 0.735, 18.408], [9.791, 8.466, 22.828], [2.842, 4.118, 20.852], [4.544, 9.586, 22.533], [9.791, 1.836, 24.293], [9.873, 7.844, 17.194], [2.792, 8.466, 22.827], [4.359, 10.375, 20.576], [1.042, 0.551, 23.92], [6.078, 7.099, 17.292], [4.645, 4.835, 20.363], [3.078, 9.526, 17.011], [6.29, 9.894, 24.358], [8.108, 6.656, 19.075], [9.792, 4.646, 24.351], [4.309, 6.575, 19.322], [3.002, 2.975, 17.389], [5.913, 9.876, 16.531], [1.047, 4.709, 20.235], [6.292, 1.834, 24.292], [8.042, 4.334, 22.534], [6.288, 7.085, 24.299], [10.039, 5.041, 17.972], [6.083, 0.878, 20.12], [7.762, 3.847, 18.715], [7.878, 1.167, 18.4], [8.434, 1.475, 13.441], [3.811, 4.443, 16.226], [10.178, 5.716, 16.125], [1.189, 3.981, 15.951], [9.831, 1.55, 16.177], [0.739, 9.961, 16.61], [2.642, 9.831, 12.22], [0.884, 2.35, 14.742], [9.786, 2.462, 18.422], [7.048, 5.212, 13.834], [5.288, 5.338, 12.565], [9.168, 6.613, 13.364], [2.824, 6.076, 15.047], [8.154, 6.21, 16.086], [4.637, 3.784, 18.619], [6.103, 5.054, 16.172], [7.604, 2.151, 10.984], [2.886, 8.806, 20.67], [7.344, 1.023, 15.412], [2.386, 8.066, 14.276]]}, "run_times": ["melt and quench of 2 cells with the learned potential PET-MAD, 64 runs (168 atoms): 4,283 to 6,099 s each on 4 vCPUs (AMD EPYC).", "r²SCAN relaxation, 128 runs (168 atoms): 510 to 3,477 s each on 16 vCPUs (AMD EPYC, Intel Xeon).", "HSE06 single point, 4 runs (168 atoms): 760 to 1,526 s each on 16 vCPUs (AMD EPYC, Intel Xeon)."]}